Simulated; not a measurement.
{"formula": "CsH2PO4", "space_group": "P2_1/m", "property": "relaxed structure and ground state", "method": {"name": "rVV10", "program": "VASP 6.6.1", "in_general": "The crystal is relaxed with density functional theory in VASP, a plane-wave PAW code, using rVV10, a nonlocal van der Waals functional, with spin. DFT starts from a learned potential's guess (PET-MAD or PET-OMat) where that lies near the starting structure, and from the starting structure too where the guess goes far. A few collinear magnetic orders are tried wherever a moment survives, and the relaxation keeps the starting symmetry unless such an order lowers it. All this is at 0 K, for perfectly ordered crystals, without zero-point energy, spin–orbit coupling or a Hubbard U. VASP gives the energies, forces and stresses, and our own optimiser moves the atoms and the cell, with the stress corrected for the finite cutoff.", "caveats": ["In the real crystal, the H of each of the shortest hydrogen bonds lies in one of two places at random. Here it lies midway between them."]}, "values": {"volume_Å3_per_atom": 14.32, "density_g_per_cm3": 3.33, "formation_energy_eV_per_atom": -1.885, "band_gap_eV": 4.96, "least_direct_gap_eV": 5.07, "magnetic_order": "none"}, "structure": {"cell": {"a": 4.948, "b": 6.247, "c": 7.8, "beta": 108.11}, "sites": [["Cs", "2e", 0.4787, 0.25, 0.7392], ["H", "2a", 0, 0, 0], ["H", "2e", 0.6818, 0.25, 0.3622], ["P", "2e", 0.0302, 0.25, 0.2392], ["O", "2e", 0.351, 0.25, 0.3244], ["O", "2e", 0.8967, 0.25, 0.402], ["O", "4f", 0.086, 0.5445, 0.875]], "relaxed_in": "rVV10", "starting_structure": "a calculated one from the Materials Project", "before_relaxation": {"space_group": "P2_1/m", "cell": {"a": 4.949, "b": 6.589, "c": 8.039, "beta": 107.82}, "sites": [["Cs", "2e", 0.4494, 0.25, 0.7318], ["H", "2a", 0, 0, 0], ["H", "2e", 0.6723, 0.25, 0.345], ["P", "2e", 0.0316, 0.25, 0.2298], ["O", "2e", 0.3501, 0.25, 0.318], ["O", "2e", 0.8885, 0.25, 0.3828], ["O", "4f", 0.0796, 0.5555, 0.8802]]}}, "measured": ["Measured at an unlisted temperature, in space group P2_1: a = 4.883 Å, b = 6.372 Å, c = 7.906 Å and β = 107.73° (Itoh et al., Journal of the Physical Society of Japan 52, 2626, 1983; COD 1535907). That crystal had deuterium in place of hydrogen. The relaxed volume is 2.2% smaller. The relaxed crystal is more symmetric than the measured one: its cell's shape differs by strains of up to 2.1%, and its atoms are displaced by up to 0.19 Å."], "notes_on_the_results": {"notes": ["Relaxed CsH₂PO₄: space group P2_1/m, 16 atoms in the primitive cell, 14.32 Å³ per atom, 3.33 g/cm³", "Neighbours: Cs has 13 O at 3.09 to 3.82 Å. H1 has 2 O at 1.21 Å (180° apart). H2 has 1 O at 1.01 Å, and faces 1 O at 1.57 Å (O–H···O 173°). P has 4 O (1 at 1.52, 2 at 1.57 and 1 at 1.60 Å). O1 has 1 P at 1.52 Å and 3 Cs (1 at 3.10 and 2 at 3.31 Å). O2 has 1 H at 1.01 Å, 1 P at 1.60 Å and 4 Cs (1 at 3.24, 2 at 3.63 and 1 at 3.82 Å). O3 has 1 H at 1.21 Å, 1 P at 1.57 Å and 3 Cs (1 at 3.09, 1 at 3.36 and 1 at 3.40 Å). The shortest Cs–P distance is 3.84 Å.", "Formation energy: −1.885 eV per atom, from bcc Cs (space group Im-3m), H₂ molecules, black P (space group Cmce; measured enthalpies start from red P or else from white P, which lies higher) and O₂ molecules.", "Magnetism: no moments survive from a start with parallel spins.", "Band gap (rVV10): 4.96 eV, indirect, from the zone-boundary point k = (0.5, 0, 0) to Γ. The least direct gap is 5.07 eV, at Γ. Here k is in the reciprocal axes of the conventional cell."]}, "run_times": {"this_calculation": ["The learned potential PET-MAD, first guess at the structure, which DFT may not use (16 atoms): 13 s on 4 vCPUs (Intel Xeon).", "VASP, rVV10 single point, 2 runs (16 atoms): 38 s (24 k-points, spin-polarised, light settings) and 84 s (90 k-points) on 32 vCPUs.", "The learned potential PET-OMat, finite-difference Hessian to precondition DFT's relaxation (16 atoms): 10 s on 4 vCPUs (Intel Xeon).", "VASP, rVV10 relaxation (16 atoms, 24 k-points, 4 steps): 97 s on 32 vCPUs (Intel Xeon).", "VASP, rVV10 single point with band energies (16 atoms, 54 k-points, bands at 130 k-points): 1.9 min on 32 vCPUs (Intel Xeon).", "Together these used 3.0 vCPU-hours."]}}